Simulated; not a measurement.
{"formula": "Rb2NaCrI6", "space_group": "C2/m", "property": "electric field gradients and quadrupole couplings", "method": {"name": "r²SCAN+U+rVV10 (U = 1 eV on Cr)", "program": "dft", "known_error": "In our tests on 74 crystals, none a known magnet or with a U, 83 quadrupole couplings lay typically 10% from the measured ones, but small ones can be far off, and in four salts with nearly degenerate d orbitals Fe's Mössbauer splittings were mostly 1.6 to 3 times too large."}, "notes": ["The gradients are for atoms at rest. Vzz is the tensor's principal value of largest size. A coupling is the size of eQVzz/h, for the isotope's tabulated quadrupole moment Q (Stone, IAEA, INDC(NDS)-0833, 2021). A site's number counts its element's sites in the structure's order.", "Spin–orbit coupling is left out, which can move the gradients at and beside I. In our tests it moved some heavy elements' by next to nothing, and Bi's in Bi₂Se₃ by over half.", "The gradients are those of the magnetic state, whose order, uneven filling of the orbitals or slight distortion can give a site a gradient or an asymmetry that the structure's symmetry forbids. Where it makes a site's atoms differ, the largest is given. An NQR line leaves out the hyperfine field of that order, which would split it.", "The remaining notes are on the crystal's structure and ground state.", "In our tests on five chlorides and bromides, the gap in r²SCAN with a U was up to 1.5 eV too narrow.", "With spin–orbit coupling a gap in r²SCAN+U+rVV10 is usually too narrow, so it needn't be nearer the real one than the gap without.", "r²SCAN+U+rVV10 can choose the wrong magnetic order, or give one to a crystal that really has none."], "caution": "The crystal's structure or ground state is in some doubt; see the notes after the results.", "structure": {"cell": {"a": 13.445, "b": 8.017, "c": 7.459, "beta": 102.83}, "sites": [["Rb", "4i", 0.3319, 0, 0.2657], ["Na", "2a", 0, 0, 0], ["Cr", "2c", 0, 0, 0.5], ["I", "4i", 0.1733, 0, 0.7873], ["I", "8j", 0.0866, 0.2434, 0.3199]], "relaxed_in": "r²SCAN+U+rVV10 (U = 1 eV on Cr)", "starting_structure": "a calculated one, made by putting other elements into a structure from the Materials Project or the Crystallography Open Database and relaxing it with the learned potential PET-OMat"}, "values": {"sites": {"Rb": {"Vzz_1e21_V_per_m2": 1.03, "asymmetry": 0.27, "isotope": "87Rb", "quadrupole_coupling_size_MHz": 3.32, "highest_NQR_line_MHz": 1.68}, "Na": {"Vzz_1e21_V_per_m2": -0.29, "asymmetry": 0.19, "isotope": "23Na", "quadrupole_coupling_size_MHz": 0.733, "highest_NQR_line_MHz": 0.369}, "Cr": {"Vzz_1e21_V_per_m2": 1.68, "asymmetry": 0.0, "isotope": "53Cr", "quadrupole_coupling_size_MHz": 6.11, "highest_NQR_line_MHz": 3.05}, "I1": {"Vzz_1e21_V_per_m2": 38.4, "asymmetry": 0.0, "Vzz_axis": "towards a neighbouring Cr", "isotope": "127I", "quadrupole_coupling_size_MHz": 639, "highest_NQR_line_MHz": 192}, "I2": {"Vzz_1e21_V_per_m2": 36.1, "asymmetry": 0.15, "Vzz_axis": "towards a neighbouring Cr", "isotope": "127I", "quadrupole_coupling_size_MHz": 601, "highest_NQR_line_MHz": 179}}}, "ground_state": {"method": "r²SCAN+U+rVV10", "program": "dft", "energy_above_hull_meV_per_atom": 16, "magnetic_order": "antiferromagnetic"}, "notes_on_the_results": {"notes": ["By Löwdin's projections, I1's p orbital along the axis of Vzz holds 1.67 electrons, and the two across it 1.92 each on average; I2's p orbital along the axis of Vzz holds 1.66 electrons, and the two across it 1.92 each on average. These counts move charge from anions to cations, so they compare only between sites with like neighbours, and to about 0.03 electron. In our tests such counts followed large changes of a gradient, but not always those of about 10%.", "The remaining notes are on the crystal's structure and ground state.", "The crystal's relaxation began in space group P-3m1 with 10 atoms in the primitive cell, and didn't keep that symmetry.", "The ground state's band edges weren't searched for again with spin–orbit coupling, so its gap with that may be too wide."]}, "run_times": {"this_property": ["r²SCAN+U+rVV10 single point with electric field gradients (20 atoms, 72 k-points, spin-polarised): 80 s on 16 vCPUs (Intel Xeon).", "r²SCAN+U+rVV10 single point (20 atoms, 72 k-points, spin-polarised): 1.9 min on 16 vCPUs (Intel Xeon).", "Together these used 52 vCPU-minutes."]}}